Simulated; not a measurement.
{"formula": "C12H14ClN5O2S", "space_group": "P-1", "property": "spin–orbit splittings at the band edges", "method": {"name": "r²SCAN with spin–orbit coupling", "program": "dft", "known_error": "In our tests on 11 semiconductors with no atom heavier than tellurium, r²SCAN's split-off energies were typically 5% under the measured ones (in Carrier and Wei, arXiv:cond-mat/0403409), while its gaps are usually too narrow, and its spin splittings have had only one test against measurement (Sakano et al., arXiv:1205.3005)."}, "notes": ["The bands, and so the gap, were made self-consistent with spin–orbit coupling, with no atom moved.", "The crystal has an inversion, which with time reversal keeps every level twofold, so no band's spins are split.", "Coordinates of k are in the reciprocal axes of the conventional cell.", "The remaining notes are on the crystal's structure and ground state.", "In a crystal of molecules, the gap in r²SCAN+rVV10 was typically 35 to 45% narrower than by G₀W₀ in our tests."], "structure": {"cell": {"a": 7.198, "b": 8.826, "c": 11.398, "alpha": 89.1, "beta": 96.47, "gamma": 102.86}, "sites": [["C", "2i", 0.1134, 0.4777, 0.2926], ["C", "2i", 0.1674, 0.2299, 0.3834], ["C", "2i", 0.1947, 0.1194, 0.2136], ["C", "2i", 0.226, -0.0008, 0.1331], ["C", "2i", 0.2446, 0.0359, 0.8181], ["C", "2i", 0.2575, 0.9733, 0.9312], ["C", "2i", 0.3054, 0.5961, 0.3164], ["C", "2i", 0.2757, 0.9538, 0.7226], ["C", "2i", 0.304, 0.829, 0.9484], ["C", "2i", 0.3211, 0.8096, 0.7406], ["C", "2i", 0.3365, 0.7467, 0.8524], ["C", "2i", 0.4268, 0.5989, 0.2231], ["H", "2i", 0.0276, 0.4858, 0.3643], ["H", "2i", 0.0899, 0.3286, 0.0084], ["H", "2i", 0.0364, 0.4998, 0.2084], ["H", "2i", 0.1143, 0.8919, 0.1363], ["H", "2i", 0.1226, 0.9099, 0.4265], ["H", "2i", 0.2224, 0.3717, 0.9126], ["H", "2i", 0.2091, 0.1485, 0.8063], ["H", "2i", 0.2791, 0.7126, 0.3263], ["H", "2i", 0.3448, 1.0103, 0.4586], ["H", "2i", 0.2625, 0.0034, 0.6355], ["H", "2i", 0.3149, 0.7773, 0.0347], ["H", "2i", 0.3655, 0.9719, 0.162], ["H", "2i", 0.3846, 0.5692, 0.399], ["H", "2i", 0.374, 0.6352, 0.8661], ["O", "2i", 0.0887, 0.3567, 0.9258], ["O", "2i", 0.2213, 0.062, 0.0185], ["N", "2i", 0.1416, 0.3208, 0.2896], ["N", "2i", 0.1592, 0.2543, 0.1845], ["N", "2i", 0.1989, 0.0987, 0.3325], ["N", "2i", 0.2424, 0.9693, 0.3906], ["N", "2i", 0.5227, 0.6007, 0.1483], ["S", "2i", 0.1725, 0.2671, 0.5273], ["Cl", "2i", 0.357, 0.7063, 0.6187]], "relaxed_in": "r²SCAN+rVV10", "starting_structure": "a measured one from the Crystallography Open Database"}, "values": {"r²SCAN_gap_without_the_coupling_eV": 3.66, "r²SCAN_gap_with_the_coupling_eV": 3.66, "valence_top_at": "near k = (0.33, 0, −0.17)", "conduction_bottom_at": "zone-boundary point k = (0.5, 0, −0.5)", "valence_spin_splitting_meV": 0, "valence_spin_splitting_coefficient_α_eV_Å": 0, "conduction_spin_splitting_meV": 0, "conduction_spin_splitting_coefficient_α_eV_Å": 0}, "ground_state": {"method": "r²SCAN+rVV10", "program": "dft", "energy_above_hull_meV_per_atom": 296, "magnetic_order": "none"}, "notes_on_the_results": {"notes": ["Without the coupling, neither edge is a threefold level that lies clear of the other bands, so no split-off energy is given.", "The remaining notes are on the crystal's structure and ground state.", "Its volume ends 7% smaller than in the measured structure from which it began. The calculation leaves out thermal and zero-point expansion."]}, "run_times": {"this_property": ["r²SCAN single point, 2 runs (70 atoms): 17 s (18 k-points) and 44 s (72 k-points) on 16 vCPUs (Intel Xeon).", "r²SCAN single point with band energies, 3 runs (70 atoms, 18 k-points): from 28 s (bands at 45 k-points) to 1.9 min (bands at 66 k-points) on 16 vCPUs (Intel Xeon), summing to 2.9 min.", "r²SCAN+SOC single point with band energies (70 atoms, 18 k-points, with a search for the band edges over many further k-points): 49 s on 16 vCPUs (Intel Xeon).", "Together these used 76 vCPU-minutes."]}}